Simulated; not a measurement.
{"formula": "SrFe2F6", "space_group": "C2/m", "property": "refractive index and optical absorption", "method": {"name": "r²SCAN+U by independent particles, moved to HSE06's gap, without excitons, local fields, phonons or spin–orbit coupling", "program": "dft", "known_error": "We have no test on magnets, and in our tests on 54 other crystals with direct gaps over 1.2 eV, it missed the refractive index measured below the gap by 3% on average."}, "notes": ["In a magnet one shift for all transitions is crude, and those within an ion's own shell, which colour many such crystals, are missing.", "The onsets share the error of HSE06's gap. In our tests on 44 magnetic insulators of 3d metals, HSE06 missed the measured gap, mostly an edge of absorption, by 0.7 eV on average, and was usually too wide.", "The remaining notes are on the crystal's structure and ground state.", "In our tests on five chlorides and bromides, the gap in r²SCAN with a U was up to 1.5 eV too narrow. We have tested no fluoride, whose gap may be several eV too narrow.", "r²SCAN+U can choose the wrong magnetic order, or give one to a crystal that really has none."], "caution": "Some of these results are doubtful; see the notes after them.", "values": {"refractive_index_at_long_wavelengths": 1.48, "electronic_permittivity": 2.19, "refractive_index_at_589_nm": 1.49, "refractive_index_at_589_nm_by_polarisation": {"at 3° from c": 1.48, "along b": 1.49, "nearly perpendicular to the bc plane": 1.49}, "birefringence_at_long_wavelengths": 0.013, "birefringence_at_589_nm": 0.014, "abbe_number": 70, "onset_of_direct_absorption_at_1_per_μm_eV": 6.51, "onset_above_band_gap_eV": 3.09, "onset_of_direct_absorption_at_10_per_μm_eV": 8.2, "direct_absorption_at_589_nm_per_μm": 0, "efficiency_of_an_ideal_solar_cell_0.5_μm_thick_by_direct_absorption_percent": 0.0}, "structure": {"cell": {"a": 5.323, "b": 9.628, "c": 5.188, "beta": 91.04}, "sites": [["Sr", "2a", 0, 0, 0], ["Fe", "4h", 0, 0.3367, 0.5], ["F", "4i", 0.3623, 0, 0.7228], ["F", "8j", 0.1837, 0.1773, 0.2852]], "relaxed_in": "r²SCAN+U (U = 2.5 eV on Fe)", "starting_structure": "a calculated one from the Open Quantum Materials Database"}, "ground_state": {"method": "r²SCAN+U", "program": "dft", "energy_above_hull_meV_per_atom": 41, "magnetic_order": "ferromagnetic", "kind_of_order_is_decided_in_this_method": false}, "notes_on_the_results": {"notes": ["Every transition is moved up by 0.59 eV, which makes the least direct gap 3.86 eV, as in HSE06. The band gap in HSE06 is 3.42 eV, and without a phonon or the flip of a spin nothing is absorbed between the two.", "The transition across r²SCAN+U's least direct gap, at Γ, is forbidden or nearly so: its Kane energy 2|p|²/m is under 0.01 eV. No transition at that point up to 3.0 eV higher has a mean Kane energy of 1 eV.", "Direct absorption that is under 1 per μm, but can still matter in a thick piece, begins at the least direct gap of 3.86 eV.", "Some polarisation reaches 1 per μm at 4.54 eV, but from 5.09 to 6.11 eV none does, and only at 6.90 eV do they all. The first polarisation lies along b and the last at 28° from c, 90° apart. In between, the strongest absorption falls back to 0.07 per μm, at 5.29 eV.", "Up to 11 eV, the mean ε₂, smoothed by 0.1 eV, has peaks of 1.6 at 9.1 eV and 2.0 at 10.7 eV.", "A weaker band lies below the main absorption, and the onset at 1 per μm may be either's.", "The remaining notes are on the crystal's structure and ground state.", "The magnetic order is undecided, since the lowest states are too close to rank with confidence.", "The gap depends on the order: in r²SCAN+U and on the same k-points, another state, with opposed spins and no net moment, has a gap that is 0.17 eV wider."]}, "run_times": {"this_property": ["HSE06 single point (9 atoms, 4×4×4 k-mesh, spin-polarised): 31 s on 16 vCPUs (Intel Xeon).", "r²SCAN+U single point with independent-particle optics (9 atoms, 360 k-points, 180-point k-mesh for the optics, 90 bands, k·p interpolation between the k-points, spin-polarised): 20 s on 16 vCPUs (AMD EPYC).", "r²SCAN+U single point with independent-particle optics (9 atoms, 360 k-points, 1 k-point for the optics, 31 empty bands, spin-polarised): 41 s on 16 vCPUs (Intel Xeon).", "Together these used 25 vCPU-minutes."]}}